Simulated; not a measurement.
{"formula": "Y2AgF7", "space_group": "R-3m", "property": "dielectric response", "method": {"name": "r²SCAN perturbation theory, at 0 K", "program": "dft", "known_error": "In our tests against measurements, in r²SCAN, electronic permittivities under 5, in transition metals' compounds, were typically 10% off (4 crystals), and static ones under 20 were 4% off (85, mostly measured at room temperature)."}, "notes": ["The indices and the reflectance, at normal incidence, hold well below the gap and above the vibrations, and the polarisability is by Clausius and Mossotti's relation. A single permittivity is a mean over directions, and the single index and the reflectance follow from the mean electronic permittivity. The principal indices are listed lowest first, and the birefringence is their spread.", "Tensors have x along a and y in the plane of a and b, and a Born tensor is that of the atom at its site's listed position, with a row for each direction of the field. An element's sites are numbered in the structure's order.", "The listed frequencies are harmonic, at Γ and transverse, with each degenerate set given once. Stability away from Γ wasn't calculated.", "The remaining notes are on the crystal's structure and ground state.", "r²SCAN puts Cu's and Ag's filled d levels too high, so such a compound's gap is typically 1 to 2 eV too narrow, and can close."], "structure": {"cell": {"a": 3.937, "c": 32.615}, "sites": [["Ag", "3a", 0, 0, 0], ["Y", "6c", 0, 0, 0.4331], ["F", "3b", 0, 0, 0.5], ["F", "6c", 0, 0, 0.0848], ["F", "6c", 0, 0, 0.2194], ["F", "6c", 0, 0, 0.3672]], "relaxed_in": "r²SCAN", "starting_structure": "a calculated one, made by putting other elements into a structure from the Materials Project or the Crystallography Open Database and relaxing it with the learned potential PET-OMat"}, "values": {"static_permittivity": 9.45, "electronic_permittivity": 2.44, "ionic_permittivity": 7.02, "refractive_index": 1.56, "principal_refractive_indices": [1.556, 1.556, 1.571], "birefringence": 0.015, "reflectance_below_the_gap": 0.048, "electronic_polarisability_Å3_per_formula_unit": 11.3, "static_permittivity_tensor": [[10.7, 0, 0], [0, 10.7, 0], [0, 0, 7.02]], "electronic_permittivity_tensor": [[2.42, 0, 0], [0, 2.42, 0], [0, 0, 2.47]], "born_charges_e": [{"site": "Ag", "mean": 1.35, "tensor": [[1.4, 0, 0], [0, 1.4, 0], [0, 0, 1.25]]}, {"site": "Y", "mean": 3.79, "tensor": [[3.7, 0, 0], [0, 3.7, 0], [0, 0, 3.97]]}, {"site": "F1", "mean": -1.35, "tensor": [[-0.72, 0, 0], [0, -0.72, 0], [0, 0, -2.61]]}, {"site": "F2", "mean": -1.27, "tensor": [[-1.48, 0, 0], [0, -1.48, 0], [0, 0, -0.87]]}, {"site": "F3", "mean": -1.26, "tensor": [[-1.52, 0, 0], [0, -1.52, 0], [0, 0, -0.74]]}, {"site": "F4", "mean": -1.26, "tensor": [[-1.05, 0, 0], [0, -1.05, 0], [0, 0, -1.68]]}], "infrared_active_frequencies_cm-1": [60, 106, 137, 165, 221, 257, 264, 365, 425, 517], "permittivity_that_each_adds": [0.01, 0.51, 2.2, 1.4, 0.0, 0.28, 1.89, 0.65, 0.0, 0.07], "other_optical_frequencies_cm-1": [44, 140, 142, 220, 262, 303, 425, 486], "highest_polar_longitudinal_frequency_cm-1": 575}, "ground_state": {"method": "r²SCAN", "program": "dft", "energy_above_hull_meV_per_atom": 64, "magnetic_order": "none"}, "notes_on_the_results": {"notes": ["Of the 7.02 that the ions add to the mean permittivity, 2.20 comes from the vibration at 137 cm⁻¹ (kinetic energy 88% F and 11% Y), 1.89 from that at 264 cm⁻¹ (79% F and 21% Y) and 1.40 from that at 165 cm⁻¹ (90% F). The lowest vibration that adds 0.1 or more is at 106 cm⁻¹ (72% Ag and 19% F), and adds 0.51. The polar vibrations' mean frequency, weighted by what each adds and taken over inverse squares, is 167 cm⁻¹.", "The lowest optical vibration's kinetic energy is 71% Y and 29% F, and the highest one's 98% F.", "The structure's symmetry forbids piezoelectricity."]}, "run_times": {"this_property": ["r²SCAN DFPT Γ-point phonons, permittivity and Born charges with their ground state (10 atoms, 100 k-points, further k-points of its own for the field's response): 21 s on 16 vCPUs (AMD EPYC)."]}}